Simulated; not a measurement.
{"formula": "K2InTiI6", "space_group": "P1", "property": "refractive index and optical absorption", "method": {"name": "r²SCAN+U+rVV10 by independent particles, moved to HSE06's gap, without excitons, local fields, phonons or spin–orbit coupling", "program": "dft", "known_error": "We have no test on magnets, and in our tests on 54 other crystals with direct gaps over 1.2 eV, it missed the refractive index measured below the gap by 3% on average."}, "notes": ["In a magnet one shift for all transitions is crude, and those within an ion's own shell, which colour many such crystals, are missing. If p, d or f levels of I form a band edge, spin–orbit coupling mixes them, which can brighten a weak or forbidden transition, though not one that parity forbids.", "HSE06 can hold up moments and open a false gap in a compound that is really a metal, as many with one d electron or a mixed valence are.", "The onsets share the error of HSE06's gap. In our tests on 44 magnetic insulators of 3d metals, HSE06 missed the measured gap, mostly an edge of absorption, by 0.7 eV on average, and was usually too wide.", "The remaining notes are on the crystal's structure and ground state.", "In our tests on five chlorides and bromides, the gap in r²SCAN with a U was up to 1.5 eV too narrow.", "r²SCAN+U+rVV10 can choose the wrong magnetic order, or give one to a crystal that really has none.", "A U can give moments to a compound with one d electron that really has none, as it does the metal SrVO₃, and VO₂, whose ions really pair.", "With a U, an order of the d orbitals can distort a crystal far more than it really does."], "caution": "The crystal's structure or ground state is in some doubt; see the notes after the results.", "values": {"refractive_index_at_long_wavelengths": 2.18, "electronic_permittivity": 4.76, "refractive_index_at_589_nm": 2.13, "refractive_index_at_589_nm_by_polarisation": {"at 41° from a": 1.9, "at 36° from c": 2.2, "at 40° from b": 2.27}, "birefringence_at_long_wavelengths": 0.092, "birefringence_at_589_nm": 0.372, "abbe_number": null, "onset_of_direct_absorption_at_1_per_μm_eV": 1.82, "onset_above_band_gap_eV": 0.07, "onset_of_direct_absorption_at_10_per_μm_eV": 1.87, "direct_absorption_at_589_nm_per_μm": 6.0, "efficiency_of_an_ideal_solar_cell_0.5_μm_thick_by_direct_absorption_percent": 23.5}, "structure": {"cell": {"a": 8.339, "b": 8.366, "c": 8.367, "alpha": 60.39, "beta": 60.76, "gamma": 60.6}, "sites": [["K", "1a", 0, 0, 0], ["K", "1a", 0.4843, 0.4841, 0.4825], ["In", "1a", 0.2084, 0.2111, 0.2091], ["Ti", "1a", 0.7022, 0.7049, 0.7035], ["I", "1a", 0.0283, 0.4855, 0.8356], ["I", "1a", 0.3697, 0.9115, 0.5801], ["I", "1a", 0.4791, 0.8377, 0.0293], ["I", "1a", 0.5779, 0.372, 0.9152], ["I", "1a", 0.835, 0.0294, 0.4813], ["I", "1a", 0.915, 0.5783, 0.3715]], "relaxed_in": "r²SCAN+U+rVV10 (U = 1.4 eV on Ti)", "starting_structure": "a calculated one from the Alexandria database"}, "ground_state": {"method": "r²SCAN+U+rVV10", "program": "dft", "energy_above_hull_meV_per_atom": 70, "magnetic_order": "antiferromagnetic"}, "notes_on_the_results": {"notes": ["Every transition is moved up by 0.58 eV, which makes the least direct gap 1.82 eV, as in HSE06. The band gap in HSE06 is 1.75 eV, and without phonons nothing is absorbed between the two.", "The transition across r²SCAN+U+rVV10's least direct gap is weak: its Kane energy 2|p|²/m is 0.22 eV, as a mean over polarisations. The first transition at that point whose mean Kane energy is 1 eV or more lies 2.31 eV higher. But absorption is strong just above that gap, so the transition across the least direct gap doesn't describe the edge.", "The polarisations' onsets lie close together: their spread, from where one reaches 1 per μm to where all do, is 0.01 eV.", "Up to 9 eV, the mean ε₂, smoothed by 0.1 eV, has 6 peaks, of which the lowest in energy and the most prominent are 2.0 at 2.0 eV, 3.5 at 3.3 eV, 4.2 at 5.6 eV and 5.0 at 7.9 eV.", "Light of 589 nm lies above the direct gap, so the index there is the real part of a complex one, which we haven't tested and which can change fast with the wavelength. The mean index doesn't rise from 656 nm to 486, where it is 2.55 and 2.50, so it has no Abbe number.", "Sunlight (AM1.5G) offers 21.1 mA/cm² above the band gap of 1.75 eV, of which a film 500 nm thick on a mirror, with no reflection at its front, absorbs 17.6 by direct transitions. With only the radiative loss of a perfect absorber with that gap, a film's efficiency would be 23.5%.", "The remaining notes are on the crystal's structure and ground state.", "The crystal's structure is within 0.1 Å of space group R3.", "The crystal's relaxation began in space group R3 with 10 atoms in the primitive cell, and didn't keep that symmetry.", "The spins lie 8.3 Å or more apart and hardly couple, so they would be paramagnetic at all but the lowest temperatures."]}, "run_times": {"this_property": ["HSE06 single point with band energies (20 atoms, 12 k-points, bands at 10 k-points, spin-polarised): 7.4 min on 32 vCPUs (Intel Xeon).", "r²SCAN+U+rVV10 single point with independent-particle optics (20 atoms, 60 k-points, 30-point k-mesh for the optics, 293 bands, k·p interpolation between the k-points, spin-polarised): 7.4 min on 16 vCPUs (Intel Xeon).", "r²SCAN+U+rVV10 single point with independent-particle optics (20 atoms, 60 k-points, 1 k-point for the optics, 46 empty bands, spin-polarised): 8.6 min on 16 vCPUs (Intel Xeon).", "Together these used 8.2 vCPU-hours."]}}